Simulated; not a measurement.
{"formula": "Ba3Nb2O8", "space_group": "R-3m", "property": "shifts of the vibrations at Γ with pressure", "method": {"name": "harmonic modes at Γ, from force constants by perturbation theory in r²SCAN, in cells with 2% less and more volume, with the shape and atoms relaxed", "program": "The DFT code, with our own scripts for the modes and their slopes", "known_error": "In our tests on 14 insulators without moments, half of 62 measured slopes, all under 10 cm⁻¹ per GPa, were met within 0.4, and nine in ten within 1.1."}, "notes": ["A Grüneisen parameter is −d ln ν/d ln V, and a slope is that times the frequency over the bulk modulus, both at zero pressure and 0 K.", "A line whose frequency is imaginary or zero is given no shift.", "In our tests, two codes' Grüneisen parameters differed by up to 0.15 for lines above 170 cm⁻¹, and mostly by up to 0.4 for those from 90 to 150, and none under 90 was compared. For a line near 90 cm⁻¹ that pressure softens fast, they were −5.9 and −4.4.", "Polar modes are taken at their transverse frequencies.", "A negative frequency is an imaginary one.", "The remaining notes are on the crystal's structure and ground state.", "In a wide-gap oxide of Ti, V, Nb, Ta, Mo or W, the gap in r²SCAN is typically 0 to 15% below the measured edge of absorption, by our tests."], "caution": "Some of these results are doubtful; see the notes after them.", "values": {"highest_mode_slope_cm-1_per_GPa": null, "highest_mode_gruneisen_parameter": null, "least_gruneisen_parameter_of_modes_from_50_cm-1": null, "modes": [{"frequency_cm-1": -47, "symmetry": "A2g", "allowed_in": "neither Raman nor infrared", "gruneisen_parameter": null, "slope_cm-1_per_GPa": null, "kinetic_energy_and_motion": "O 100%; turns NbO₄ groups"}, {"frequency_cm-1": -23, "symmetry": "Eu", "allowed_in": "infrared", "gruneisen_parameter": null, "slope_cm-1_per_GPa": null, "kinetic_energy_and_motion": "Ba 57%, O 42%"}, {"frequency_cm-1": 57, "symmetry": "A1u", "allowed_in": "neither Raman nor infrared", "gruneisen_parameter": null, "slope_cm-1_per_GPa": null, "kinetic_energy_and_motion": "O 100%; turns NbO₄ groups"}, {"frequency_cm-1": 75, "symmetry": "Eu", "allowed_in": "infrared", "gruneisen_parameter": null, "slope_cm-1_per_GPa": null, "kinetic_energy_and_motion": "Ba 56%, O 31%"}, {"frequency_cm-1": 86, "symmetry": "Eg", "allowed_in": "Raman", "gruneisen_parameter": null, "slope_cm-1_per_GPa": null, "kinetic_energy_and_motion": "Ba 75%"}, {"frequency_cm-1": 100, "symmetry": "A1g", "allowed_in": "Raman", "gruneisen_parameter": null, "slope_cm-1_per_GPa": null, "kinetic_energy_and_motion": "Ba 74%, Nb 19%"}, {"frequency_cm-1": 106, "symmetry": "Eg", "allowed_in": "Raman", "gruneisen_parameter": null, "slope_cm-1_per_GPa": null, "kinetic_energy_and_motion": "Nb 45%, O 33%, Ba 21%; shifts NbO₄ groups"}, {"frequency_cm-1": 123, "symmetry": "A2u", "allowed_in": "infrared", "gruneisen_parameter": null, "slope_cm-1_per_GPa": null, "kinetic_energy_and_motion": "Ba 84%"}, {"frequency_cm-1": 138, "symmetry": "Eg", "allowed_in": "Raman", "gruneisen_parameter": null, "slope_cm-1_per_GPa": null, "kinetic_energy_and_motion": "O 95%; turns NbO₄ groups"}, {"frequency_cm-1": 148, "symmetry": "Eu", "allowed_in": "infrared", "gruneisen_parameter": null, "slope_cm-1_per_GPa": null, "kinetic_energy_and_motion": "O 64%, Ba 28%; turns NbO₄ groups"}, {"frequency_cm-1": 162, "symmetry": "A2u", "allowed_in": "infrared", "gruneisen_parameter": null, "slope_cm-1_per_GPa": null, "kinetic_energy_and_motion": "Ba 58%, Nb 29%"}, {"frequency_cm-1": 165, "symmetry": "A1g", "allowed_in": "Raman", "gruneisen_parameter": null, "slope_cm-1_per_GPa": null, "kinetic_energy_and_motion": "Nb 53%, Ba 26%, O 22%; shifts NbO₄ groups"}, {"frequency_cm-1": 273, "symmetry": "Eu", "allowed_in": "infrared", "gruneisen_parameter": null, "slope_cm-1_per_GPa": null, "kinetic_energy_and_motion": "O 68%, Nb 30%; bends NbO₄ groups"}, {"frequency_cm-1": 278, "symmetry": "Eg", "allowed_in": "Raman", "gruneisen_parameter": null, "slope_cm-1_per_GPa": null, "kinetic_energy_and_motion": "O 98%; bends NbO₄ groups"}, {"frequency_cm-1": 300, "symmetry": "A2u", "allowed_in": "infrared", "gruneisen_parameter": null, "slope_cm-1_per_GPa": null, "kinetic_energy_and_motion": "O 83%, Nb 16%; bends NbO₄ groups"}, {"frequency_cm-1": 315, "symmetry": "Eu", "allowed_in": "infrared", "gruneisen_parameter": null, "slope_cm-1_per_GPa": null, "kinetic_energy_and_motion": "O 99%; bends NbO₄ groups"}, {"frequency_cm-1": 319, "symmetry": "Eg", "allowed_in": "Raman", "gruneisen_parameter": null, "slope_cm-1_per_GPa": null, "kinetic_energy_and_motion": "O 82%, Nb 18%; bends NbO₄ groups"}, {"frequency_cm-1": 385, "symmetry": "A1g", "allowed_in": "Raman", "gruneisen_parameter": null, "slope_cm-1_per_GPa": null, "kinetic_energy_and_motion": "O 93%; bends NbO₄ groups"}, {"frequency_cm-1": 711, "symmetry": "Eg", "allowed_in": "Raman", "gruneisen_parameter": null, "slope_cm-1_per_GPa": null, "kinetic_energy_and_motion": "O 79%, Nb 21%; stretches Nb–O antisymmetrically"}, {"frequency_cm-1": 716, "symmetry": "Eu", "allowed_in": "infrared", "gruneisen_parameter": null, "slope_cm-1_per_GPa": null, "kinetic_energy_and_motion": "O 78%, Nb 22%; stretches Nb–O antisymmetrically"}, {"frequency_cm-1": 746, "symmetry": "A2u", "allowed_in": "infrared", "gruneisen_parameter": null, "slope_cm-1_per_GPa": null, "kinetic_energy_and_motion": "O 82%, Nb 18%; stretches Nb–O antisymmetrically"}, {"frequency_cm-1": 751, "symmetry": "A1g", "allowed_in": "Raman", "gruneisen_parameter": null, "slope_cm-1_per_GPa": null, "kinetic_energy_and_motion": "O 78%, Nb 22%; stretches Nb–O antisymmetrically"}, {"frequency_cm-1": 851, "symmetry": "A1g", "allowed_in": "Raman", "gruneisen_parameter": null, "slope_cm-1_per_GPa": null, "kinetic_energy_and_motion": "O 100%; stretches Nb–O symmetrically"}, {"frequency_cm-1": 856, "symmetry": "A2u", "allowed_in": "infrared", "gruneisen_parameter": null, "slope_cm-1_per_GPa": null, "kinetic_energy_and_motion": "O 99%; stretches Nb–O symmetrically"}], "bulk_modulus_GPa": 70, "percent_change_of_axes_for_1_percent_of_volume": {"a": 0.46, "c": 0.08}}, "structure": {"cell": {"a": 6.06, "c": 21.367}, "sites": [["Ba", "3a", 0, 0, 0], ["Ba", "6c", 0, 0, 0.1993], ["Nb", "6c", 0, 0, 0.4055], ["O", "6c", 0, 0, 0.3196], ["O", "18h", 0.1663, 0.8337, 0.5655]], "relaxed_in": "r²SCAN", "starting_structure": "a measured one from the Crystallography Open Database"}, "ground_state": {"method": "r²SCAN", "program": "dft", "energy_above_hull_meV_per_atom": 24, "magnetic_order": "none"}, "notes_on_the_results": {"notes": ["An imaginary frequency means that in r²SCAN the crystal would distort along that vibration. Moving the atoms along the vibration at 47i cm⁻¹ would lower the space group to R-3.", "No shift counts as a value, since the structure is unstable as calculated.", "Its harmonic spectrum, by frozen waves, has a mode of 47i cm⁻¹ at Γ, so the crystal may distort at 0 K, and all of this is for the undistorted structure."]}, "run_times": {"this_property": ["r²SCAN relaxation in a fixed cell, 5 runs (13 atoms, 196 k-points): from 7 s (3 steps) to 14 s (5 steps) on 16 vCPUs (AMD EPYC), summing to 49 s.", "r²SCAN DFPT Γ-point phonons with their ground state, 3 runs (13 atoms, 50 k-points): 14 to 16 s each on 16 vCPUs (AMD EPYC), summing to 46 s.", "Together these used 25 vCPU-minutes."]}}